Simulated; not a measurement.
{"formula": "Sc2CrVO6", "space_group": "R3", "property": "magnetic ordering temperature, exchange couplings and magnons", "method": {"name": "r²SCAN+U (U = 1 eV on Cr and 1 eV on V) fit to collinear orders' energies, with a classical Monte Carlo", "program": "The DFT code and UppASD 6.0.2", "known_error": "On oxides and fluorides with a U it was mostly too low, and came within a quarter of the measured ordering temperature for 7 of 9 in our first test but only 1 of 11 in a second, where it gave 0.1 to 2 times the measured one, and it was far too high for a ferromagnetic iodide."}, "notes": ["The couplings are from the energies of collinear orders, with the relaxed crystal held. 17 runs were made, in cells of up to 20 atoms. The k-meshes have 48 to 98 points.", "The magnons are from linear spin-wave theory without anisotropy.", "The Curie–Weiss temperature is much rougher than an ordering temperature, and can have the wrong sign where couplings compete.", "A coupling's neighbours are the number of such pairs that an atom of its first site has, on average.", "With a U the couplings and magnons may still be too strong. Classical spins order too low, which can hide that in the temperature.", "The remaining notes are on the crystal's structure and ground state.", "In our tests on oxides, the gap in r²SCAN with a U missed measured ones by 0.5 eV on average, and was about as often too wide as too narrow.", "r²SCAN+U can choose the wrong magnetic order, or give one to a crystal that really has none."], "structure": {"cell": {"a": 5.179, "c": 13.837}, "sites": [["Sc", "3a", 0, 0, 0], ["Sc", "3a", 0, 0, 0.4996], ["Cr", "3a", 0, 0, 0.7069], ["V", "3a", 0, 0, 0.2096], ["O", "9b", 0.0454, 0.6912, 0.7779], ["O", "9b", 0.0473, 0.3572, 0.2791]], "relaxed_in": "r²SCAN+U (U = 1 eV on Cr and 1 eV on V)", "starting_structure": "a calculated one from the Alexandria database"}, "values": {"neel_temperature_K": 66, "mean_field_temperature_K": 92, "curie_weiss_temperature_K": 10, "model_keeps_the_order": true, "magnon_bandwidth_meV": 33, "fastest_magnon_speed_km_per_s": 4.4, "mean_spins_with_what_they_induce_μB": {"Cr": 3.0, "V": 2.0}, "chief_couplings": [{"pair": "Cr–V", "distance_Å": 3.75, "neighbours": 3, "spins": "opposed", "J_meV": -3.27}, {"pair": "Cr–V", "distance_Å": 3.8, "neighbours": 3, "spins": "parallel", "J_meV": 5.0}, {"pair": "Cr–V", "distance_Å": 6.4, "neighbours": 3, "spins": "opposed", "J_meV": -0.1}, {"pair": "Cr–V", "distance_Å": 6.42, "neighbours": 3, "spins": "parallel", "J_meV": 0.03}, {"pair": "Cr–Cr", "distance_Å": 5.18, "neighbours": 6, "spins": "parallel", "J_meV": -0.4}, {"pair": "Cr–Cr", "distance_Å": 5.5, "neighbours": 6, "spins": "opposed", "J_meV": 0.2}, {"pair": "Cr–Cr", "distance_Å": 7.55, "neighbours": 6, "spins": "opposed", "J_meV": -0.26}, {"pair": "V–V", "distance_Å": 5.18, "neighbours": 6, "spins": "parallel", "J_meV": -0.1}, {"pair": "V–V", "distance_Å": 5.5, "neighbours": 6, "spins": "opposed", "J_meV": 0.07}, {"pair": "V–V", "distance_Å": 7.55, "neighbours": 6, "spins": "opposed", "J_meV": -0.03}]}, "ground_state": {"method": "r²SCAN+U", "program": "dft", "energy_above_hull_meV_per_atom": 36, "magnetic_order": "antiferromagnetic"}, "notes_on_the_results": {"notes": ["They are fitted to E = −Σ J e·e over pairs of unit vectors, so a positive J favours parallel spins. There are 10 couplings, out to 7.6 Å, which take in those of longer bonds. The fit has no separate term for 2 bonds within that reach. The fit misses the energies by 0.02 meV per spin, where those energies span 25 meV per spin.", "All of one atom's couplings add up to: Cr +23.2, V +24.3 meV. In such a sum each counts as positive where it favours this order. In the model, parallel spins lie 10 meV per spin above this order, with the structure held.", "In the model this order is stable against every small turn, so no spiral, canting or other order lies lower.", "With the same couplings, quantum spins that all had one S would have mean-field and Curie–Weiss temperatures (S + 1)/S times as large as these classical ones. But the model's moments differ in size, and if the real spins do too, no such factor holds."]}, "run_times": {"this_property": ["r²SCAN+U single point, 7 runs (spin-polarised): from 16 s (10 atoms, 98 k-points) to 29 s (20 atoms, 49 k-points) on 4 vCPUs (AMD EPYC), summing to 2.5 min.", "r²SCAN+U single point, 10 runs (20 atoms, spin-polarised): from 20 s (48 k-points) to 41 s (60 k-points) on 16 vCPUs (AMD EPYC), summing to 4.4 min.", "UppASD, classical Heisenberg Monte Carlo temperature scan with the model's ground state and spin waves (4 spins and 60 couplings per cell, supercells of some thousands of spins): 24 s on 16 vCPUs (AMD EPYC).", "Together these used 87 vCPU-minutes."]}}